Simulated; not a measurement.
{"formula": "Y2ZnSe4", "space_group": "Fd-3m", "property": "doping limits", "method": {"name": "r²SCAN+rVV10 supercells of the charged native defects, at one k-point, corrected for their size, and set against HSE06's band edges", "program": "VASP 6.6.1, with our DFT code for the band edges and the permittivity, and pydefect 0.10.1 for the correction", "known_error": "Where two crystals' limits differed by 0.75 eV or more, the one with the lower value had reached the higher measured carrier density in 26 of 26 p-type pairs, mostly against three oxides, and 36 of 47 n-type ones, and in wide gaps the limits can be too hopeful by 0.7 eV or more."}, "notes": ["The limits are from vacancies of Y, Zn and Se; interstitial Y, Zn and Se; the antisites Se on Y, Se on Zn, Y on Se, Y on Zn, Zn on Se and Zn on Y. Net charges are in brackets, with any spin. With its electrons paired, each is taken at its usual charges, or, if it has none, at growing charges of both signs, up to one that is too great for it, and beyond 4 only as far as its ions' full charges lead. Unpaired electrons are tried where one of those states has a level for them. A listed state needn't be the defect's stable one anywhere in the gap, and at a high charge may include carriers that the host traps beside it. The supercell has 56 atoms, and its images lie 11.4 Å apart. There, at one mean-value k-point, away from Γ, VASP relaxed 47 defect structures with PBEsol, and then, with r²SCAN+rVV10, each defect's best at each charge that it held. A relaxation stops, often at its first step in the second functional, once it is predicted to gain under 4 meV more in the first or 8 meV in the second, and that gain is counted. One that runs out of steps may have up to 50 meV left. The size correction (after Kumagai and Oba) uses a static permittivity of 14.6.", "A limit is the Fermi level at which the first of these native defects costs nothing, and says nothing of whether a dopant dissolves or is shallow.", "The remaining notes are on the crystal's structure and ground state.", "A real form can lie above another if it is made at high pressure or temperature. DFT can also misrank two forms, as r²SCAN puts rutile above anatase, and hcp Co above bcc."], "caution": "The crystal's structure or ground state is in some doubt; see the notes after the results.", "structure": {"origin_choice": 2, "cell": {"a": 11.412}, "sites": [["Y", "16c", 0, 0, 0], ["Zn", "8b", 0.375, 0.375, 0.375], ["Se", "32e", 0.2492, 0.2492, 0.2492]], "relaxed_in": "r²SCAN+rVV10", "starting_structure": "a calculated one from the Materials Project"}, "values": {"host_band_gap_eV": 1.06, "p_type_limit_above_valence_band_eV": 0.24, "n_type_limit_below_conduction_band_eV": -1.0, "growth_for_these_limits": "the best for each doping"}, "ground_state": {"method": "r²SCAN+rVV10", "program": "our DFT code", "energy_above_hull_meV_per_atom": 47, "magnetic_order": "none"}, "notes_on_the_results": {"notes": ["Aligned by the mean electrostatic potential, HSE06's valence-band top lies 0.28 eV below r²SCAN+rVV10's, and its conduction-band bottom 0.16 eV above r²SCAN+rVV10's, whose gap is 0.62 eV with the supercell's settings. The chemical potentials are bounded by the crystal's competing phases, calculated in our DFT code with r²SCAN+rVV10 at 0 K. Any lower form of its own formula is ignored. These energies put the crystal 47 meV per atom above its competing phases of other formulas, so it is taken as level with them, which narrows the chemical potentials' range or fixes them.", "p-type limit: 0.24 eV, counted from the valence-band top into the gap. With the Fermi level there, Y on Zn (+) costs nothing. By HSE06's edges that is too near the edge to tell whether p-type doping is hindered. This is with chemical potentials, counted from the elements at 0 K, of −5.13 eV for Y, −1.42 eV for Zn and −0.23 eV for Se, in equilibrium with solid Y₂Se₃ from the Materials Project, solid ZnSe from the Materials Project and solid Y₈Se₁₅ (structure by analogy). The limit depends on how stable solid Y₈Se₁₅ really is, for which only a predicted structure was used.", "In that growth, with the Fermi level at the valence-band top, the formation energies, in the order in which the donors would pin it, are −0.24 eV for Y on Zn (+), −0.42 eV for interstitial Y (3+), −0.07 eV for interstitial Zn (2+), 1.99 eV for Y on Se (5+), 0.96 eV for the Se vacancy (2+), 2.08 eV for Zn on Se (4+), 1.25 eV for Se on Zn (2+), 1.21 eV for Se on Y (+), 2.71 eV for Zn on Se (2+) and 1.37 eV for Se on Zn (+, spin 1/2). Y on Zn (+) has 4 Se at 2.67 Å, where Zn had 4 Se at 2.49 Å.", "n-type limit: −1.00 eV, counted from the conduction-band bottom into the gap, and so inside the band. Only with the Fermi level there would the Zn vacancy (2−) cost nothing. This is with chemical potentials, counted from the elements at 0 K, of −2.99 eV for Y, 0.00 eV for Zn and −1.66 eV for Se, in equilibrium with elemental Zn, solid Y₂Se₃ from the Materials Project and solid ZnSe from the Materials Project.", "In that growth, with the Fermi level at the conduction-band bottom, the formation energies, in the order in which the acceptors would pin it, are 1.99 eV for the Zn vacancy (2−), 4.55 eV for the Y vacancy (3−), 1.78 eV for Zn on Y (−), 6.68 eV for Se on Y (3−), 5.02 eV for the Y vacancy (2−, spin 1/2), 6.24 eV for Se on Y (2−, spin 1/2), 6.48 eV for interstitial Se (2−) and 5.99 eV for Se on Y (−). Where a defect costs more at a greater charge, by these energies it never takes that charge with the Fermi level in the gap. Around the Zn vacancy (2−), its 4 nearest Se (at first 2.49 Å away) move about 0.05 Å outwards.", "Se on Y (3+), Se on Y (2+), Se on Zn (4+) and Se on Zn (3+) are left out, since each doesn't hold that charge here, and takes electrons from the valence band or from distant atoms. Y on Se (+), Y on Se (3+), the Se vacancy (2−), the Se vacancy (−), interstitial Se (−), Se on Y (5−), Se on Y (4−), Y on Se (−), Zn on Se (2−) and Zn on Se (−) are left out, since each doesn't hold that charge here, and gives electrons to the conduction band or to distant atoms. Whether a defect holds a charge was tested only in PBEsol or r²SCAN, so a state that is left out might be held with the Fermi level between r²SCAN's band edge and HSE06's. Both limits lie beyond r²SCAN's own band edges, so such a state could pin the Fermi level sooner. A hole or an electron in a wide orbital that is made of a band's own states is taken to move with that band's edge from r²SCAN to HSE06. The formation energies above include that change, which is 0.28 eV for the Y vacancy (2−, spin 1/2). Far inside a band, a charge state that wasn't calculated can form first. So may one that the defect doesn't hold at the band's edge. Such a limit can therefore be too hopeful, by up to about 1 eV.", "The remaining notes are on the crystal's structure and ground state.", "Another structure of this formula, one built by analogy with a form of Y₂ZnS₄, in space group Pnma, lies 24 meV per atom below the crystal.", "At its size, the gap in r²SCAN+rVV10 is typically 20 to 40% too narrow, by our tests, and can be under half the real one."]}, "run_times": {"this_property": ["Our DFT code, r²SCAN single point, 2 runs (14 atoms): 7 s (3×3×3 k-mesh) and 12 s (5×5×5 k-mesh) on 4 vCPUs (AMD EPYC).", "Our DFT code, r²SCAN single point with band energies, 2 runs (14 atoms, 4×4×4 k-mesh): 11 s (bands at 2 k-points) and 21 s (bands at 32 k-points) on 4 vCPUs (AMD EPYC).", "Our DFT code, HSE06 single point (14 atoms, 4×4×4 k-mesh): 40 s on 16 vCPUs (Intel Xeon).", "Our DFT code, r²SCAN single point with band energies (14 atoms, 4×4×4 k-mesh, bands at 4 k-points): 13 s on 4 vCPUs (Intel Xeon).", "Our DFT code, r²SCAN DFPT Γ-point phonons, permittivity and Born charges with their ground state (14 atoms, 5×5×5 k-mesh, 7×7×7 k-mesh for the density and further k-points of its own for the field's response): 74 s on 16 vCPUs (AMD EPYC).", "pydefect, finite-size charge corrections, 65 runs: 2 to 3 s each on 4 vCPUs, summing to 2.3 min.", "Its runs, timed or not, include those on the perfect crystal, and any on an element, but not those behind its hull of competing phases."]}}